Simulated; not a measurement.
{"formula": "CaSnO3", "space_group": "Pnma", "property": "relaxed structure and ground state", "method": {"name": "r²SCAN+D3", "program": "dft", "in_general": "The crystal is relaxed with density functional theory in a plane-wave PAW code, using r²SCAN+D3, with spin. That is r²SCAN, a meta-GGA functional, with the D3(BJ) correction for dispersion forces. DFT starts from a learned potential's guess (PET-MAD or PET-OMat) where that lies near the starting structure, and from the starting structure too where the guess goes far. A few collinear magnetic orders are tried wherever a moment survives, and the relaxation keeps the starting symmetry unless such an order lowers it. All this is at 0 K, for perfectly ordered crystals, without zero-point energy, spin–orbit coupling or a Hubbard U. D3 adds an attraction between pairs of atoms, whose strength goes by their elements and their numbers of neighbours. It is used with Becke–Johnson damping and without its three-body term. D4 has one, but its pair terms differ too, since they depend on charges and have other fitted numbers. In the binding between layers, chains or molecules, that difference outweighed the triples in about half of 38 crystals that we compared. For some elements the pairs' strength can change abruptly with the number of neighbours, which put steps of up to 75 meV per atom in the energies of their measured crystals as we scaled the cells. Such steps turned up with Cr, Mn, Fe, Co, Ni, Ge, Mo, Tc, Ru, Pd, In, Sn, W, Re, Tl and Pb, though seldom with some of them."}, "notes": ["The dispersion term of r²SCAN+D3 can change abruptly with an atom's number of neighbours. As we scaled measured crystals' cells, this put steps of up to 6 meV per atom in the energies of some with Sn. We didn't check this crystal or its elements' references for such a step. One could make its cell and energy wrong."], "structure": {"cell": {"a": 5.669, "b": 7.869, "c": 5.494}, "sites": [["Ca", "4c", 0.0539, 0.25, 0.4857], ["Sn", "4a", 0, 0, 0], ["O", "4c", 0.4614, 0.25, 0.6041], ["O", "8d", 0.2008, 0.5544, 0.6972]], "relaxed_in": "r²SCAN+D3", "starting_structure": "a measured one from the Crystallography Open Database", "before_relaxation": {"space_group": "Pnma", "cell": {"a": 5.681, "b": 7.906, "c": 5.532}, "sites": [["Ca", "4c", 0.0509, 0.25, 0.4869], ["Sn", "4a", 0, 0, 0], ["O", "4c", 0.4615, 0.25, 0.5994], ["O", "8d", 0.2019, 0.5514, 0.6992]]}}, "values": {"volume_Å3_per_atom": 12.25, "density_g_per_cm3": 5.6, "formation_energy_eV_per_atom": -2.567, "band_gap_eV": 3.34, "least_direct_gap_eV": 3.47, "magnetic_order": "none"}, "measured": ["Measured at an unlisted temperature: a = 5.681 Å, b = 7.906 Å and c = 5.532 Å (Vegas et al., Acta Crystallographica B, 1986; COD 9015404). The relaxed volume is 1.4% smaller. In the measured cell, the relaxed fractional coordinates put every atom within 0.03 Å of its measured place."], "notes_on_the_results": {"notes": ["Relaxed CaSnO₃: space group Pnma, 20 atoms in the primitive cell, 12.25 Å³ per atom, 5.60 g/cm³", "Neighbours: Ca has 8 O at 2.31 to 2.79 Å [1 more O at 3.28 Å]. Sn has 6 O at 2.06 Å [SnO₆ octahedron]. O1 has 2 Sn at 2.06 Å (145° apart) and 2 Ca at 2.31 and 2.40 Å. O2 has 2 Sn at 2.06 Å (147° apart) and 3 Ca (1 at 2.34, 1 at 2.61 and 1 at 2.79 Å). The shortest Ca–Sn distance is 3.21 Å, Ca–Ca 3.84 Å and Sn–Sn 3.93 Å.", "Formation energy: −2.567 eV per atom, from fcc Ca (space group Fm-3m), grey Sn (space group Fd-3m) and O₂ molecules.", "Magnetism: no moments survive from a start with parallel spins.", "Band gap (r²SCAN+D3): 3.34 eV, indirect, from the zone-boundary point k = (0.5, 0, 0.5) to Γ. The least direct gap is 3.47 eV, at Γ. Here k is in the reciprocal axes of the conventional cell."]}, "run_times": {"this_calculation": ["r²SCAN+D3 single point, 2 runs (20 atoms): 30 s (150 k-points) and 35 s (36 k-points, spin-polarised) on 4 vCPUs (Intel Xeon).", "r²SCAN+D3 relaxation (20 atoms, 36 k-points, 6 steps): 16 s on 4 vCPUs (AMD EPYC).", "r²SCAN+D3 single point with band energies (20 atoms, 36 k-points, bands at 71 k-points): 25 s on 16 vCPUs (Intel Xeon).", "r²SCAN+D3 single point with band energies (20 atoms, 36 k-points, bands at 8 k-points): 15 s on 4 vCPUs (Intel Xeon).", "s-dftd3, D3 dispersion energies at several volumes (20 atoms): 1 s on 4 vCPUs (Intel Xeon).", "Together these used 13 vCPU-minutes."]}}